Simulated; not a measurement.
{"reaction": "AlH2(tBu) → AlH3 + Me2C=CH2", "what": "β-Hydride elimination from tBu in (tert-butyl)dihydridoaluminium, in the gas", "ligands": {"tBu": "tert-butyl"}, "about": "Each species is calculated as one uncharged molecule in vacuum, in its lowest form found, whatever its form in a real solid, liquid or vapour. Molecules are chosen to fill series, and some have never been made.", "series": ["β-Hydride elimination from tBu in MH2(tBu), in the gas", "β-Hydride elimination from X in AlH2X, in the gas", "β-Hydride elimination from tBu in Al(tBu)Z2, in the gas"], "method": {"program": "The DFT code, in Gaussian basis sets, with all electrons and scalar relativity (X2C).", "structures": "Shapes, conformers and spins were searched with the learned potential OrbMol-v2. The lowest few of each spin were then relaxed in PBE0-D3(BJ), which also gave the harmonic vibrations. That used x2c-TZVPPall on C and H, and the energies' basis on other atoms.", "energies": "Single points on those structures, each with a search for lower electronic states, in x2c-TZVPPall (quadruple zeta from K on) with added diffuse functions, and with no counterpoise correction. Open shells are unrestricted, and so is a singlet where that lowers it. Each species has the spin that is lowest in ωB97M-V, which is the main method. ωB97M(2) is a double hybrid.", "CCSD(T)": "On restricted Hartree–Fock orbitals, in x2c-TZVPPall, plus MP2's change on going to x2c-QZVPPall with added diffuse functions. Hf to Hg instead have cc-pwCVTZ-PP and cc-pwCVQZ-PP, with core potentials. The valence is correlated, with any shells just under it, and the rest is frozen. It isn't extrapolated to a complete basis.", "thermal_terms": "An ideal gas at 1 bar, of rigid rotors with PBE0-D3(BJ)'s unscaled harmonic vibrations. The entropy of modes under about 100 cm⁻¹ is damped by Grimme's formula. Only one conformer counts, so entropies and free energies of floppy molecules are rough. All the methods share these terms, and the spin–orbit shift.", "charges_and_bond_orders": "Intrinsic charges and spin populations come from the DFT code's own form of intrinsic atomic orbitals, and bond orders are Wiberg–Mayer indices in similar orbitals.", "spin_orbit_coupling": "Only degenerate radicals' first-order lowering is counted, from their PBE0 orbitals, or for a free atom from the DFT code's built-in PBE atom."}, "check_against_measurements": "This kind of step is unchecked, as the check had no such case. On 16 measured enthalpies of reductive elimination (of H2, CH4, SiH4 or a halogen, mostly from groups 13 and 14), ωB97M-V is off by a mean of 11 kJ/mol (3.7%), and passes the marks that were set beforehand.", "check_of_the_search": "Of 139 random reactions that were searched again, with 2.5 times the effort and other random starts, 0 of 263 species and 2 of 32 saddles came out over 4 kJ/mol lower. The largest fall in a barrier was 41 kJ/mol (13%). The reaction enthalpies moved by a mean of 0.1 kJ/mol (0.04%). That leaves out 1 whose repeat hadn't ended.", "products_less_reactants": {"enthalpy_at_298_K_kJ_per_mol": {"ωB97M-V": 86.2, "PBE0-D3(BJ)": 95.8, "r²SCAN-D4": 87.8, "ωB97M(2)": 85.9, "CCSD(T)": 82.4}, "agreement": "The 5 values agree on its sign. They span 13 kJ/mol, or 16% of ωB97M-V's.", "its_parts_kJ_per_mol": {"ωB97M-V electronic energy": 101.7, "spin–orbit shift": 0.0, "PBE0-D3(BJ) zero-point energy": -17.6, "heating to 298 K": 2.2}, "PBE0-D3(BJ)_entropy_at_298_K_J_per_mol_K": 136, "ωB97M-V_Gibbs_energy_at_1_bar_kJ_per_mol": {"298 K": 46, "500 K": 17, "700 K": -11}, "D3(BJ)_dispersion's_part_of_PBE0's_value_kJ_per_mol": 10.3}, "barrier": {"path": "One step, in the reactant's spin, in which a hydrogen moves from the ligand's β carbon to the centre, through a four-membered ring. No other mechanism was searched, and one may be faster.", "search": "It's the lowest found in 16 tries with the learned potential OrbMol-v2, refined in PBE0-D3(BJ). Only the potential's own saddle, which lies close by, was followed downhill to both sides.", "check_against_measurements": "A check on 9 measured activation energies (of β-hydride elimination from alkyls of B, Al and Ga, and of the decay of SiH4, Si2H6 and GeH4) missed its marks, as only 5 gave a saddle in PBE0. With ωB97M-V added for such saddles, 9 of the same cases give one, and ωB97M-V is off by a mean of 10 kJ/mol (6.3%), and most on Si2H6, whose saddle lies under its products. Its changes between like molecules are 83% off, and too few are clear for a verdict.", "from_the_separate_reactants_to_the_saddle_without_tunnelling": {"enthalpy_at_298_K_kJ_per_mol": {"ωB97M-V": 117.0, "PBE0-D3(BJ)": 106.3, "r²SCAN-D4": 95.0, "ωB97M(2)": 122.5, "CCSD(T)": 120.2}, "agreement": "The 5 values agree on its sign. They span 27 kJ/mol, or 23% of ωB97M-V's.", "its_parts_kJ_per_mol": {"ωB97M-V electronic energy": 127.9, "spin–orbit shift": 0.0, "PBE0-D3(BJ) zero-point energy": -8.4, "heating to 298 K": -2.5}, "PBE0-D3(BJ)_entropy_at_298_K_J_per_mol_K": -19, "ωB97M-V_Gibbs_energy_at_1_bar_kJ_per_mol": {"298 K": 123, "500 K": 126, "700 K": 128}, "D3(BJ)_dispersion's_part_of_PBE0's_value_kJ_per_mol": -0.2}, "saddle_in_PBE0-D3(BJ)": {"imaginary_wavenumber_cm⁻¹": 815, "breaking": [{"bond": "C–H", "length_Å": 1.676, "order": 0.31}, {"bond": "Al–C", "length_Å": 2.14, "order": 0.45}], "forming": [{"bond": "Al–H", "length_Å": 1.669, "order": 0.53}], "moving_hydrogen's_intrinsic_charge_e": -0.12, "centre's_intrinsic_charge_e": 0.61, "atoms_Å": "Al 0.000 0.000 0.000; H -0.408 -0.142 1.520; H -0.652 -0.662 -1.279; C 1.590 1.516 -0.420; C 0.302 2.078 -0.412; C -0.335 2.452 -1.732; C -0.117 2.918 0.774; H 2.096 1.332 -1.360; H 2.252 1.663 0.426; H 1.660 -0.132 -0.120; H -0.059 3.477 -2.009; H -0.021 1.790 -2.540; H -1.424 2.415 -1.682; H 0.348 2.578 1.700; H -1.198 2.899 0.923; H 0.169 3.965 0.617"}}, "rates": {"method": "Transition-state theory for this one path, with no tunnelling or recrossing. It's capped where the step or its reverse would outrun the collisions of hard spheres 5 Å across. It's the forward rate alone, in the high-pressure limit, so a small molecule at a reactor's pressure can be far slower, and a surface far faster. The rates aren't checked against measurements, and an error of 10 kJ/mol changes one 8-fold at 300 °C. The methods share their entropies, whose error can be tenfold too, and isn't in the spread.", "200 °C": {"log10_of_the_rate_per_s": {"ωB97M-V": -0.8, "PBE0-D3(BJ)": 0.3, "r²SCAN-D4": 1.6, "ωB97M(2)": -1.4, "CCSD(T)": -1.2}, "spread_across_methods_in_powers_of_ten": 3.0, "in_ωB97M-V": {"set_by": "the saddle", "ΔH_kJ_per_mol": 116, "log10_of_the_prefactor_of_exp(−ΔH/RT)_per_s": 12.0}}, "300 °C": {"log10_of_the_rate_per_s": {"ωB97M-V": 1.5, "PBE0-D3(BJ)": 2.5, "r²SCAN-D4": 3.5, "ωB97M(2)": 1.0, "CCSD(T)": 1.2}, "spread_across_methods_in_powers_of_ten": 2.5, "in_ωB97M-V": {"set_by": "the saddle", "ΔH_kJ_per_mol": 116, "log10_of_the_prefactor_of_exp(−ΔH/RT)_per_s": 12.1}}, "400 °C": {"log10_of_the_rate_per_s": {"ωB97M-V": 3.2, "PBE0-D3(BJ)": 4.0, "r²SCAN-D4": 4.9, "ωB97M(2)": 2.8, "CCSD(T)": 3.0}, "spread_across_methods_in_powers_of_ten": 2.1, "in_ωB97M-V": {"set_by": "the saddle", "ΔH_kJ_per_mol": 115, "log10_of_the_prefactor_of_exp(−ΔH/RT)_per_s": 12.2}}}, "species": [{"species": "AlH2(tBu)", "name": "(tert-butyl)dihydridoaluminium", "formula": "C4H11Al", "spin": "singlet", "starts_relaxed": {"by the learned potential": 24, "by DFT, until clearly higher": 1}, "in_PBE0-D3(BJ)": {"bonds_to_the_centre": [{"ligand": "H", "count": 2, "distances_Å": {"Al–H": 1.592}, "bond_order": 0.92, "relaxed_force_constant_N_per_m": 204, "ligand's_intrinsic_charge_e": -0.23}, {"ligand": "tBu", "count": 1, "distances_Å": {"Al–C": 1.975}, "bond_order": 0.78, "relaxed_force_constant_N_per_m": 204, "ligand's_intrinsic_charge_e": -0.35}], "angles_degrees": {"C–Al–H": [120, 121], "H–Al–H": [120]}, "centre's_charge_e": {"intrinsic": 0.81, "Bader": 2.23}, "dipole_moment_D": 0.65, "highest_filled_level_eV": -6.94, "orbital_gap_eV": 5.57, "zero_point_energy_kJ_per_mol": 349.1, "entropy_at_298_K_J_per_mol_K": 361, "strongest_harmonic_infrared_bands_[cm⁻¹,km/mol]": [[592, 189], [780, 307], [1893, 438], [2993, 67], [2998, 76]], "atoms_Å": "Al 0.000 0.000 0.000; H 0.034 -0.437 1.530; H -0.514 -1.027 -1.101; C 2.223 1.544 -0.654; C 0.711 1.766 -0.528; C 0.162 2.234 -1.871; C 0.453 2.825 0.539; H 2.721 2.481 -0.941; H 2.678 1.221 0.288; H 2.476 0.806 -1.423; H 0.651 3.167 -2.183; H 0.328 1.498 -2.663; H -0.913 2.432 -1.829; H 0.829 2.523 1.520; H -0.613 3.046 0.649; H 0.951 3.767 0.273"}}, {"species": "AlH3", "name": "aluminium trihydride", "formula": "H3Al", "spin": "singlet", "starts_relaxed": {"by the learned potential": 16, "by DFT, until clearly higher": 3}, "in_PBE0-D3(BJ)": {"bonds_to_the_centre": [{"ligand": "H", "count": 3, "distances_Å": {"Al–H": 1.584}, "bond_order": 0.93, "relaxed_force_constant_N_per_m": 212, "ligand's_intrinsic_charge_e": -0.23}], "angles_degrees": {"H–Al–H": [120]}, "centre's_charge_e": {"intrinsic": 0.7, "Bader": 2.22}, "dipole_moment_D": 0.0, "highest_filled_level_eV": -8.57, "orbital_gap_eV": 6.8, "zero_point_energy_kJ_per_mol": 48.1, "entropy_at_298_K_J_per_mol_K": 208, "strongest_harmonic_infrared_bands_[cm⁻¹,km/mol]": [[702, 324], [785, 414], [1927, 516]], "atoms_Å": "Al 0.000 0.000 0.000; H 0.311 0.949 -1.230; H 1.128 -0.303 1.071; H -1.438 -0.645 0.160"}}, {"species": "Me2C=CH2", "name": "isobutene", "formula": "C4H8", "smiles": "C=C(C)C", "spin": "singlet"}], "run_times": ["search over shapes, conformers and spins, with the learned potential OrbMol-v2, 3 runs (4 to 16 atoms): 11 to 41 s each on 4 vCPUs (AMD EPYC, Intel Xeon).", "PBE0-D3(BJ) relaxations and vibrations, in the DFT code, 3 runs (4 to 16 atoms): 16 to 122 s each on 4 vCPUs (AMD EPYC).", "single points in four functionals, with PBE0's charges and bond orders, in the DFT code, 4 runs (4 to 16 atoms): 12 to 123 s each on 4 vCPUs (AMD EPYC).", "CCSD(T) in a triple-zeta basis, and MP2 in a quadruple-zeta one, in the DFT code, 2 runs (16 atoms): 37 to 48 s each on 16 vCPUs (AMD EPYC).", "CCSD(T) in a triple-zeta basis, and MP2 in a quadruple-zeta one, in the DFT code (4 atoms): 5 s on 4 vCPUs (AMD EPYC).", "CCSD(T) in a triple-zeta basis, and MP2 in a quadruple-zeta one, in the DFT code (12 atoms): 16 s on 8 vCPUs (AMD EPYC).", "search for the saddle point, with the learned potential OrbMol-v2 (16 atoms): 211 s on 4 vCPUs (AMD EPYC).", "PBE0-D3(BJ) saddle search and vibrations, in the DFT code (16 atoms): 89 s on 4 vCPUs (AMD EPYC)."]}